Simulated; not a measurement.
{"formula": "Cs2TiBr4", "space_group": "I4/mmm", "property": "Bader charges", "method": {"name": "r²SCAN+U+rVV10 (U = 1.4 eV on Ti), with Bader's analysis of the density", "program": "our DFT code", "known_error": "In our tests on over 100 crystals, our DFT code's and VASP's mean charges of an element differed by 0.01 e in the median, and by about 0.3 e at most, in perchlorates, where our DFT code's match a calculation with all the electrons."}, "notes": ["A Bader charge is not an oxidation state: in a salt it's usually smaller, and in an alloy it also counts how the atoms share the space.", "Our own script averages the atoms' charges, and gives any maximum of the density on a bond between two like atoms of a non-metal or metalloid to those atoms.", "The remaining notes are on the crystal's structure and ground state.", "In our tests on five chlorides and bromides, the gap in r²SCAN with a U was up to 1.5 eV too narrow.", "r²SCAN+U+rVV10 can choose the wrong magnetic order, or give one to a crystal that really has none."], "values": {"mean_charges_e": {"Cs": 0.85, "Ti": 1.47, "Br": -0.79}, "mean_basin_volumes_Å3": {"Cs": 39.0, "Ti": 12.7, "Br": 39.2}}, "structure": {"cell": {"a": 5.399, "c": 17.618}, "sites": [["Cs", "4e", 0, 0, 0.3579], ["Ti", "2a", 0, 0, 0], ["Br", "4c", 0, 0.5, 0], ["Br", "4e", 0, 0, 0.1547]], "relaxed_in": "r²SCAN+U+rVV10 (U = 1.4 eV on Ti)", "starting_structure": "a calculated one from the Alexandria database"}, "ground_state": {"method": "r²SCAN+U+rVV10", "program": "our DFT code", "energy_above_hull_meV_per_atom": 17, "magnetic_order": "antiferromagnetic"}, "notes_on_the_results": {"notes": ["The basins leave out 4% of the cell, where the density is under 0.001 electrons per bohr³."]}, "run_times": {"this_property": ["Our DFT code, r²SCAN+U+rVV10 single point with Bader charges (14 atoms, 72 k-points, spin-polarised): 33 s on 16 vCPUs (Intel Xeon)."]}}